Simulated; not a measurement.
{"formula": "Pd8Al21", "space_group": "I4_1/a", "property": "orbital make-up of the electronic states", "method": {"name": "r²SCAN, with Löwdin's projections of the states", "program": "our DFT code", "known_error": "In our tests on 61 crystals, our DFT code and VASP agreed within 0.05 eV on a centre and 1 point on a share nine times in ten, but another choice of orbitals often changes a share by 10 to 60% of itself, and typically moves a centre by 0.1 eV, or by 0.3 for an early metal's d and 0.7 for a metal's p."}, "notes": ["Our DFT code projects the states on free atoms' orbitals, made orthogonal by Löwdin's method, and our own script averages over energy, so counts and shares are approximate.", "A shell's centre is the mean energy of the middle 80% of its filled states, over all its element's atoms, and its marks are the means around their 10% and 90% points. Its count includes its share of the bonds, so a formally empty shell has one too.", "Energies are from the Fermi level, and states are counted down to −12 eV, or −17 for Al 3p. A shell may have gaps between its marks, so its centre is a mean and needn't be a level. Weight in a distant band can pull a mark far out, and the centre too.", "Densities of states are of both spins, and are converged to about 5%, except beside narrow peaks and in dips. Those at the Fermi level are averaged over about 0.1 eV, so beside a steep edge they take in its tail.", "The rest of the states lies in shells that aren't named, such as most elements' outer s, or in no orbital, as between the atoms. Most metals' empty p shells aren't projected on, so their neighbours' counts and shares take in part of that weight."], "values": {"filled_shells": {"Pd 4d": {"electrons_per_atom": 9.3, "centre_eV": -4.78, "lower_mark_eV": -6.3, "upper_mark_eV": -3.1}, "Al 3p": {"electrons_per_atom": 2.1, "centre_eV": -4.31, "lower_mark_eV": -8.5, "upper_mark_eV": -1.0}}, "states_at_the_fermi_level_per_eV_per_atom": 0.23, "mean_states_per_eV_per_atom_in_ranges_from_the_fermi_level": {"−1.5 to 0 eV": 0.26, "−0.3 to 0 eV": 0.21, "0 to 0.3 eV": 0.21, "0 to 1.5 eV": 0.29}, "shares_at_the_fermi_level_percent": {"Al 3p": 58, "Pd 4d": 12, "the rest": 30}, "states_at_the_fermi_level_per_eV_per_atom_of_its_element": {"Pd 4d": 0.1, "Al 3p": 0.18}}, "structure": {"origin_choice": 2, "cell": {"a": 12.979, "c": 10.683}, "sites": [["Pd", "16f", 0.0933, 0.1195, 0.9694], ["Pd", "16f", 0.0999, 0.4635, 0.6688], ["Al", "4a", 0, 0.25, 0.125], ["Al", "16f", 0.0089, 0.4679, 0.145], ["Al", "16f", 0.054, 0.1608, 0.7249], ["Al", "16f", 0.0712, 0.1565, 0.3524], ["Al", "16f", 0.0865, 0.498, 0.4266], ["Al", "16f", 0.2104, 0.0319, 0.1492]], "relaxed_in": "r²SCAN", "starting_structure": "a calculated one from the Materials Project"}, "ground_state": {"method": "r²SCAN", "program": "our DFT code", "energy_above_hull_meV_per_atom": 0, "magnetic_order": "none"}, "notes_on_the_results": {"notes": ["Within 1.5 eV of the Fermi level the density of states, per eV and atom and averaged over about 0.1 eV, is highest (0.37) at the lower end of that range. Within 1.5 eV of the Fermi level it is lowest (0.18) at +0.25 eV."]}, "run_times": {"this_property": ["Our DFT code, r²SCAN single point with density of states (58 atoms, 5×5×5 k-mesh, 8×8×8 k-mesh for the density of states): 8.1 min on 16 vCPUs (Intel Xeon)."]}}